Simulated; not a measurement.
{"formula": "Sc6SnSi2", "space_group": "Immm", "property": "a calculation that gave no result", "of": {"calculation": "a calculation of field gradients", "settings": {"element": "Sc", "spin_orbit": false}}, "method": {"name": "a calculation of field gradients, for the crystal as relaxed in r²SCAN", "program": "dft"}, "caution": "The crystal's structure or ground state is in some doubt; see the notes after the results.", "structure": {"cell": {"a": 8.783, "b": 8.848, "c": 9.846}, "sites": [["Sc", "8l", 0, 0.2042, 0.2443], ["Sc", "8m", 0.297, 0, 0.3224], ["Sc", "8n", 0.282, 0.191, 0], ["Sn", "2a", 0, 0, 0], ["Sn", "2c", 0.5, 0.5, 0], ["Si", "4g", 0, 0.3599, 0], ["Si", "4j", 0.5, 0, 0.1205]], "relaxed_in": "r²SCAN", "starting_structure": "a calculated one from the Alexandria database"}, "ground_state": {"method": "r²SCAN", "program": "dft", "energy_above_hull_meV_per_atom": 51, "magnetic_order": "antiferromagnetic"}, "notes_on_the_results": {"notes": ["The electrons settled in another state when they were calculated again.", "The remaining notes are on the crystal's structure and ground state.", "DFT often gives a metal weak moments that the real one lacks, so this one's may not be real."]}, "run_times": {"this_calculation": ["r²SCAN single point with electric field gradients, 2 runs (36 atoms, 150 k-points, spin-polarised): 3.1 to 5.2 min each on 16 vCPUs (AMD EPYC)."]}}